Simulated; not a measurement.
{"material": "amorphous Sn₇₈Al₂₂ oxide", "family": "amorphous oxide semiconductors", "design": {"base": "Sn", "second": "Al", "second_percent": 22, "third": null, "third_percent": 0, "fourth": null, "fourth_percent": 0}, "nominal_atomic_percent": {"Al": 7.61, "O": 65.4, "Sn": 26.99}, "method": "One cell of this glass, which learned potentials quenched from the melt and DFT then relaxed. One cell's values scatter about the glass's. Springs kept the hot anions from pairing. So fast a quench leaves more disorder than a real glass has, and the composition may really crystallise or unmix. VASP then calculated the cells in r²SCAN+rVV10 at one k-point, without spin. A cell counts as relaxed if no force is over 0.15 eV/Å. A learned potential proposes how the ions follow a strain or a field, and directions in which it slides are pinned. That can leave one cell's modulus a fifth too high. The moduli are Voigt's averages, an upper bound. Neighbours are counted within 1.32 times the cation's usual distance to its three nearest anions, and their means are over the cations. The mean bond length averages each kind of bond's median. The formation energy is from the elements' crystals and molecules, whose runs had their own cutoff and k-meshes, with no correction. The electrons' responses are plain r²SCAN's. The spectrum is of independent electrons on a finer mesh, with the empty bands raised by HSE06's shift. Tauc's line is fitted where α is 30,000 to 200,000 per cm, and no gap is given where it ends well below the cells' lowest transitions. The index is at 633 nm, from ε∞ in a finite field, with that spectrum's dispersion.", "check_against_measurements": {"summary": "Against measurements on dense films and bulk glasses of oxides and oxynitrides, this method's mean error, and its root-mean-square error in a change, were: density 1% low and 5% (45 cases); Young's modulus 18% low and 21% (29 cases); index 1% high and 3% (34 cases); dielectric constant κ 3% low and 37% (76 cases); Tauc gap 13% low and 23% (31 cases, and 1 with no value). Over amorphous materials of all sorts, they were 1% high and 2% for 50 bond lengths, and 1% high and 13% for 53 coordination numbers. No formation energy or thermal conductivity was compared.", "properties": {"density": {"bar": "met", "least_change_taken_as_resolved": "12%"}, "Young's modulus": {"bar": "missed, with an error in a change of 21% (23% among films), against a bar of 11% and 64% for predicting no change", "least_change_taken_as_resolved": "26%"}, "refractive index": {"bar": "missed, with an error in a change of 4.1% among films, against a bar of 3.5% and 19% for predicting no change", "least_change_taken_as_resolved": "7%"}, "dielectric constant κ": {"bar": "missed, with an error in a change of 37% (45% among films), against a bar of 15% and 90% for predicting no change", "least_change_taken_as_resolved": "57%"}, "mean bond length": {"bar": "missed, with an error in a change of 2.7% among films, against a bar of 2% and 22% for predicting no change", "least_change_taken_as_resolved": "4%"}, "mean coordination number": {"bar": "missed, with an error in a change of 13% (15% among films), against a bar of 10% and 69% for predicting no change", "least_change_taken_as_resolved": "17%"}}}, "atoms_in_the_cell": {"Al": 8, "O": 68, "Sn": 28}, "density_g_per_cm3": 5.965, "youngs_modulus_gpa": 105.64, "mean_coordination": 5.75, "mean_bond_length_angstrom": 2.02, "formation_energy_ev_per_atom": -1.986, "static_dielectric_constant": 16.857, "tauc_gap_ev": 2.481, "bulk_modulus_gpa": 104.707, "shear_modulus_gpa": 39.659, "hse06_gap_between_levels_at_gamma_ev": 2.178, "failures": [], "structure_from_the_learned_potential": {"cubic_cell_side_angstrom": 10.893, "positions_angstrom": {"Al": [[7.595, 2.253, 1.437], [10.402, 2.613, 0.534], [8.047, 4.78, 10.179], [9.973, 1.01, 3.317], [4.754, 3.434, 1.909], [0.45, 3.066, 5.628], [9.298, 1.315, 6.215], [2.421, 1.262, 4.009]], "O": [[10.132, 10.029, 10.095], [7.848, 3.802, 2.233], [5.806, 6.544, 3.596], [1.989, 8.72, 5.579], [4.167, 1.164, 9.651], [9.92, 10.245, 2.465], [5.861, 1.855, 1.611], [8.991, 5.074, 8.63], [9.687, 4.266, 0.108], [4.506, 8.221, 5.431], [0.35, 4.815, 4.603], [5.345, 3.51, 3.699], [4.098, 6.603, 7.723], [10.703, 9.189, 7.056], [2.312, 8.509, 2.011], [9.869, 6.532, 6.581], [10.422, 2.645, 2.377], [0.161, 1.461, 6.733], [10.85, 8.388, 4.228], [7.559, 1.749, 6.118], [7.404, 8.225, 2.455], [10.096, 2.185, 9.535], [10.883, 7.109, 9.497], [0.739, 0.649, 4.021], [8.754, 0.193, 7.617], [5.388, 7.577, 0.511], [3.896, 3.159, 0.233], [5.028, 9.089, 3.026], [3.383, 1.856, 2.472], [1.054, 0.654, 1.098], [4.664, 10.38, 7.374], [4.508, 4.433, 8.938], [8.119, 8.27, 8.025], [5.202, 2.094, 7.502], [0.014, 3.868, 7.158], [3.174, 6.427, 10.638], [1.778, 0.981, 9.125], [3.306, 4.54, 2.234], [3.939, 10.523, 0.833], [9.806, 2.528, 4.851], [7.654, 4.12, 4.864], [1.581, 4.655, 9.127], [8.142, 6.246, 0.386], [2.257, 6.662, 4.097], [9.583, 10.737, 5.203], [8.152, 1.338, 3.064], [10.289, 8.028, 1.299], [2.543, 2.922, 7.408], [5.621, 4.875, 1.1], [7.137, 3.252, 10.4], [1.72, 9.133, 10.561], [8.271, 8.077, 4.868], [0.992, 5.484, 1.463], [1.295, 2.922, 0.081], [6.495, 6.365, 6.232], [3.862, 4.818, 5.51], [6.876, 0.822, 9.241], [1.953, 2.894, 4.64], [2.161, 9.606, 7.946], [3.074, 10.557, 3.616], [6.753, 5.81, 9.166], [8.896, 1.425, 0.586], [6.862, 9.828, 5.986], [9.415, 6.061, 2.876], [1.598, 6.153, 6.916], [2.571, 0.634, 5.899], [5.574, 0.747, 4.328], [4.371, 8.449, 9.327]], "Sn": [[6.862, 2.234, 4.278], [6.592, 6.484, 1.688], [3.566, 8.555, 0.338], [8.851, 0.603, 9.636], [2.733, 1.326, 0.252], [2.376, 4.676, 0.319], [9.366, 4.117, 3.482], [5.826, 5.066, 4.903], [2.404, 4.697, 3.926], [4.944, 6.436, 9.644], [7.906, 6.392, 7.571], [0.003, 5.649, 8.143], [6.304, 8.423, 4.464], [6.443, 0.469, 7.262], [10.124, 6.087, 0.9], [0.844, 2.644, 8.574], [0.845, 10.45, 5.766], [3.341, 0.982, 7.739], [8.763, 9.275, 6.454], [4.761, 0.254, 2.586], [3.74, 8.563, 7.325], [0.583, 9.661, 1.266], [5.442, 2.685, 9.542], [0.526, 8.992, 8.965], [3.134, 8.581, 3.88], [9.275, 8.332, 3.056], [0.597, 6.892, 5.304], [3.163, 4.843, 7.459]]}}, "structure_relaxed_by_dft": {"cubic_cell_side_angstrom": 10.881, "positions_angstrom": {"Al": [[7.571, 2.282, 1.381], [10.377, 2.624, 0.51], [8.039, 4.761, 10.151], [9.953, 1.028, 3.283], [4.728, 3.425, 1.908], [0.424, 3.077, 5.606], [9.271, 1.324, 6.191], [2.417, 1.272, 4.018]], "O": [[10.104, 10.024, 10.063], [7.82, 3.805, 2.248], [5.785, 6.531, 3.595], [1.953, 8.716, 5.562], [4.142, 1.135, 9.634], [9.914, 10.239, 2.465], [5.847, 1.863, 1.61], [8.992, 5.062, 8.607], [9.667, 4.266, 0.093], [4.5, 8.192, 5.461], [0.337, 4.832, 4.585], [5.337, 3.538, 3.682], [4.124, 6.563, 7.759], [10.69, 9.208, 7.07], [2.344, 8.478, 2.033], [9.873, 6.563, 6.578], [10.4, 2.661, 2.35], [0.142, 1.476, 6.711], [10.851, 8.37, 4.178], [7.543, 1.773, 6.087], [7.391, 8.21, 2.444], [10.063, 2.188, 9.498], [10.864, 7.095, 9.508], [0.728, 0.674, 4.001], [8.721, 0.207, 7.598], [5.388, 7.544, 0.552], [3.876, 3.128, 0.245], [5.05, 9.101, 3.065], [3.383, 1.861, 2.498], [1.069, 0.631, 1.106], [4.666, 10.361, 7.361], [4.511, 4.39, 8.957], [8.08, 8.27, 8.027], [5.184, 2.096, 7.484], [0.033, 3.877, 7.143], [3.157, 6.414, 10.632], [1.746, 0.93, 9.09], [3.282, 4.533, 2.229], [3.954, 10.507, 0.847], [9.78, 2.533, 4.818], [7.646, 4.156, 4.871], [1.585, 4.652, 9.12], [8.126, 6.239, 0.355], [2.29, 6.653, 4.106], [9.566, 10.727, 5.192], [8.133, 1.333, 3.035], [10.287, 8.037, 1.279], [2.552, 2.904, 7.427], [5.594, 4.871, 1.065], [7.136, 3.229, 10.422], [1.729, 9.112, 10.579], [8.284, 8.073, 4.859], [0.966, 5.464, 1.451], [1.276, 2.898, 0.056], [6.503, 6.415, 6.203], [3.864, 4.8, 5.529], [6.851, 0.842, 9.214], [1.945, 2.902, 4.655], [2.191, 9.53, 7.964], [3.057, 10.544, 3.612], [6.75, 5.765, 9.133], [8.89, 1.426, 0.577], [6.858, 9.826, 5.962], [9.38, 6.07, 2.824], [1.617, 6.152, 6.915], [2.548, 0.629, 5.891], [5.55, 0.799, 4.348], [4.432, 8.427, 9.344]], "Sn": [[6.865, 2.266, 4.236], [6.609, 6.447, 1.701], [3.589, 8.539, 0.342], [8.827, 0.6, 9.618], [2.724, 1.303, 0.244], [2.361, 4.658, 0.319], [9.367, 4.142, 3.462], [5.813, 5.069, 4.921], [2.409, 4.695, 3.935], [4.956, 6.375, 9.695], [7.908, 6.39, 7.559], [0.016, 5.648, 8.132], [6.305, 8.387, 4.492], [6.425, 0.488, 7.217], [10.12, 6.113, 0.834], [0.841, 2.62, 8.554], [0.816, 10.444, 5.731], [3.327, 0.96, 7.721], [8.755, 9.27, 6.457], [4.754, 0.261, 2.609], [3.789, 8.525, 7.371], [0.641, 9.626, 1.34], [5.438, 2.644, 9.543], [0.534, 8.995, 8.98], [3.153, 8.573, 3.908], [9.257, 8.324, 3.033], [0.625, 6.916, 5.304], [3.164, 4.825, 7.481]]}}, "run_times": ["melt and quench on the learned potential PET-MAD-S 1.6, 6 runs (101 to 104 atoms): 5,962 to 11,098 s each on 4 vCPUs (AMD EPYC).", "r²SCAN+rVV10 relaxation in VASP, 6 runs (101 to 104 atoms): 336 to 3,031 s each on 16 vCPUs (AMD EPYC, Intel Xeon).", "r²SCAN response to a field in VASP, 4 runs (101 to 104 atoms): 1,099 to 1,752 s each on 16 vCPUs (AMD EPYC, Intel Xeon).", "r²SCAN+rVV10 force constants in VASP, 4 runs (101 to 104 atoms): 688 to 1,071 s each on 16 vCPUs (AMD EPYC, Intel Xeon).", "r²SCAN+rVV10 elastic constants in VASP, 6 runs (101 to 104 atoms): 899 to 1,753 s each on 16 vCPUs (AMD EPYC, Intel Xeon).", "HSE06 levels in VASP, 4 runs (101 to 104 atoms): 199 to 370 s each on 16 vCPUs (AMD EPYC, Intel Xeon).", "r²SCAN optical spectrum in VASP, 4 runs (101 to 104 atoms): 1,218 to 3,673 s each on 16 vCPUs (AMD EPYC, Intel Xeon).", "r²SCAN response to a field in VASP (again, by damped steps, as the Born charges had missed their sum rule) (104 atoms): 4,516 s on 16 vCPUs (AMD EPYC)."]}